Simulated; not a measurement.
{"formula": "YbNi4Cd", "space_group": "F-43m", "property": "surface energy and work function", "of": {"face": "(1 0 0)", "termination": "half a plane of Cd, with 2 Ni at 0.87 Å beneath it as cut"}, "method": {"name": "r²SCAN on a slab", "program": "dft", "known_error": "In our r²SCAN tests on four faces of Fe and Ni, work functions were 0.25 to 1.0 eV too low, and Fe's mean surface energy matched measurement; other magnets' are untested."}, "notes": ["The slab was started in the crystal's magnetic order, and no other was tried at the face.", "Its f electrons can settle in other orbitals than the crystal's, which isn't checked directly. In our tests that moved a metal's surface energy by about 0.1 J/m², and made an oxide's far too high.", "The surface stress is rough: in our test on one face of a metal, it went from 0.8 to 1.9 N/m with the mesh and the thickness.", "The moments are sizes, for each element's outermost atoms, however deep those lie. Each is within a sphere whose radius is about 0.4 of its atom's shortest bond, so a change in that bond at the face changes the value by that alone.", "The cut leaves half of one plane on each side, and a face that ends in a whole plane can have very different values.", "The cut breaks 24.9 Ni–Cd (2.87 Å), 16.6 Ni–Ni (2.47 Å), 16.6 Yb–Ni (2.88 Å) and 8.3 Yb–Cd (3.00 Å) bonds per nm², for the two new faces together.", "The slab is bare and stoichiometric. A learned potential (PET-OMat) chose its cut and starting positions, from which r²SCAN relaxed it. A reconstruction may have been missed, and no other thickness was tried.", "The values leave out spin–orbit coupling.", "The remaining notes are on the crystal's structure and ground state.", "r²SCAN binds trivalent Yb too weakly, by about 0.6 eV for each Yb atom beyond its usual error, and divalent YbCl₂ by 0.4, in our tests against measurement. It also puts Yb's filled 4f levels too high, which narrows the gap of a compound of divalent Yb or closes it.", "r²SCAN can give a metal moments that are too large, or that the real one lacks, and can choose the wrong order."], "caution": "Some of these results are doubtful; see the notes after them.", "structure": {"cell": {"a": 6.938}, "sites": [["Yb", "4a", 0, 0, 0], ["Ni", "16e", 0.6243, 0.6243, 0.6243], ["Cd", "4c", 0.25, 0.25, 0.25]], "relaxed_in": "r²SCAN", "starting_structure": "a calculated one from the Materials Project", "slab": {"atoms": 72, "thickness_A": 10.4, "surface_cell": {"a": 9.81, "b": 9.81, "gamma": 90.0}}}, "values": {"surface_energy_J_per_m2": 1.8, "work_function_eV": 4.27, "tensile_surface_stress_averaged_over_directions_N_per_m": 1.0, "outer_atoms_move_out_from_slab_middle_A": {"Cd": -0.07}, "moment_within_spheres_of_topmost_atoms_μB": {"Yb": 0.4}, "their_moment_within_spheres_in_the_crystal_μB": {"Yb": 0.51}}, "ground_state": {"method": "r²SCAN", "program": "dft", "energy_above_hull_meV_per_atom": 0, "magnetic_order": "antiferromagnetic"}, "notes_on_the_results": {"notes": ["Those differ slightly, which adds to the error of any difference between the runs, and can by itself fail a check.", "Another cut of this face gives 1.87 J/m², as the mean of its two sides.", "Another cut of this face gives 1.78 J/m²."]}, "run_times": {"this_property": ["The learned potential PET-OMat, first guess at the structure, which DFT may not use (12 atoms): 6 s on 4 vCPUs (AMD EPYC).", "The learned potential PET-OMat, screening and relaxations of candidate slabs, 3 runs (at most 96 atoms): from 28 s (1 face) to 1.7 min (7 faces) on 16 vCPUs (AMD EPYC), summing to 3.0 min.", "r²SCAN relaxation in a fixed cell, 6 runs (spin-polarised, cell with vacuum): from 96 s (24 atoms, 64 k-points, 4 steps) to 53 min (72 atoms, 16 k-points, 6 steps) on 16 vCPUs (Intel Xeon), summing to 2.6 h.", "r²SCAN single point, with its SCF unconverged, 2 runs (spin-polarised, cell with vacuum): 21 min (24 atoms, 144 k-points) and 3.1 h (36 atoms, 72 k-points) on 16 vCPUs (Intel Xeon).", "r²SCAN single point, 2 runs (spin-polarised, cell with vacuum): 36 min (24 atoms, 144 k-points) and 4.5 h (36 atoms, 72 k-points) on 32 vCPUs (Intel Xeon).", "r²SCAN single point, 9 runs (spin-polarised): from 4.2 min (12 atoms, 1,296 k-points) to 55 min (60 atoms, 49 k-points, cell with vacuum) on 16 vCPUs (Intel Xeon), summing to 3.5 h.", "r²SCAN single point (72 atoms, 36 k-points, spin-polarised, cell with vacuum): 32 min on 32 vCPUs (Intel Xeon).", "r²SCAN relaxation in a fixed cell, with its SCF unconverged (36 atoms, 32 k-points, spin-polarised, cell with vacuum): 94 min on 16 vCPUs (Intel Xeon).", "r²SCAN relaxation in a fixed cell (36 atoms, 32 k-points, spin-polarised, cell with vacuum, 5 steps): 4.6 h on 32 vCPUs (Intel Xeon).", "Together these used 507 vCPU-hours.", "These runs were for 7 cuts of its faces together."]}}